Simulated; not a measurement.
{"formula": "CuCr2PaO8", "space_group": "I-4m2", "property": "relaxed structure and formation energy", "method": {"name": "r²SCAN+U (U = 3 eV on Cu and 1 eV on Cr)", "program": "our DFT code", "known_error": "On oxides, oxysalts and halides of mono- and divalent Cu in our tests, each left out of the fit of its elements' energies, it missed measured formation enthalpies by 0.02 eV per atom on average."}, "notes": ["A learned potential took the relaxation's first steps, and DFT finished it. No distortion of lower symmetry was looked for, except any that an order of spins or orbitals brings, so the crystal may be unstable against one.", "The values with spin–orbit coupling rest on a further run, with no atom moved and the spins started along c. All the others leave it out. With Pa to Cm we haven't tested the coupling's effect on the formation energy against measurement, and it can differ much between functionals and between programs.", "The hull is built from a list of measured and predicted phases of these elements, in the same method. Most of those were relaxed by a learned potential and then loosely by DFT, which in a few left the potential's cell as it was.", "The energies of the metals with a U, and of O₂, F₂ and Cl₂, each have a shift that is fitted to measured formation enthalpies.", "A label such as Cr1 counts that element's sites, in the structure's order.", "Our list of phases has no other structure of this formula, so none was compared.", "Few compounds of Pa have been made, so a missing competing phase is likelier than usual.", "Protactinium has no stable isotope, so this crystal is radioactive.", "Its gap is called direct or indirect in the zone of the magnetic cell, which is twice as large as the crystal's primitive cell and folds its bands.", "r²SCAN+U can choose the wrong magnetic order, or give one to a crystal that really has none."], "caution": "Some of these results are doubtful; see the notes after them.", "structure": {"cell": {"a": 6.893, "c": 6.43}, "sites": [["Cu", "2a", 0, 0, 0], ["Cr", "2b", 0, 0, 0.5], ["Cr", "2c", 0, 0.5, 0.25], ["Pa", "2d", 0, 0.5, 0.75], ["O", "8i", 0.2032, 0, 0.3372], ["O", "8i", 0.3126, 0, 0.9113]], "relaxed_in": "r²SCAN+U (U = 3 eV on Cu and 1 eV on Cr)", "before_relaxation": {"source": "a calculated one from the Alexandria database", "space_group": "I-4m2", "cell": {"a": 6.943, "c": 6.51}, "sites": [["Cu", "2a", 0, 0, 0], ["Cr", "2b", 0, 0, 0.5], ["Cr", "2c", 0, 0.5, 0.25], ["Pa", "2d", 0, 0.5, 0.75], ["O", "8i", 0.2048, 0, 0.3353], ["O", "8i", 0.3101, 0, 0.9131]]}}, "values": {"formation_energy_eV_per_atom": -2.185, "energy_above_hull_meV_per_atom": 155, "band_gap_eV": 0.87, "gap_is_direct": false, "least_direct_gap_eV": 1.04, "density_g_per_cm3": 5.72, "volume_Å3_per_atom": 12.73, "magnetic_order": "antiferromagnetic", "kind_of_order_is_decided_in_this_method": true, "net_moment_μB_per_formula_unit": 0.0, "formation_energy_with_spin_orbit_eV_per_atom": -2.194, "band_gap_with_spin_orbit_eV": 0.86, "dimensions_of_bonding": 3, "is_polar": false, "nearest_neighbours_Å": {"Cr–O": 1.66, "Pa–O": 2.12, "Cu–O": 2.23}, "neighbours": {"Cu": "8 O (4 at 2.23 and 4 at 2.58 Å) [distorted CuO₈ triangular dodecahedron]", "Cr1": "4 O at 1.75 Å [CrO₄ tetrahedron]", "Cr2": "4 O at 1.66 Å [CrO₄ tetrahedron, angles 102 to 113°]", "Pa": "8 O (4 at 2.12 and 4 at 2.53 Å)", "O1": "1 Cr at 1.75 Å, 1 Pa at 2.12 Å and 1 Cu at 2.58 Å", "O2": "1 Cr at 1.66 Å, 1 Cu at 2.23 Å (Cr–O–Cu 156°) and 1 Pa at 2.53 Å"}, "shortest_distances_of_other_pairs_Å": {"Cu–Cr": 3.22, "Cr–Pa": 3.22, "Cu–Pa": 3.8, "Cr–Cr": 3.8}, "lowest_mixture_of_other_formulas": [{"formula": "CrO2", "space_group": "P4_2/mnm", "share_of_atoms": 0.375, "formation_energy_eV_per_atom": -2.077, "structure_is_from": "the Materials Project"}, {"formula": "Pa2O5", "space_group": "R-3m", "share_of_atoms": 0.292, "formation_energy_eV_per_atom": -3.954, "structure_is_from": "our own calculations"}, {"formula": "CuCrO4", "space_group": "C2/c", "share_of_atoms": 0.25, "formation_energy_eV_per_atom": -1.362, "structure_is_from": "our own calculations"}, {"formula": "CuO", "space_group": "C2/c", "share_of_atoms": 0.083, "formation_energy_eV_per_atom": -0.813, "structure_is_from": "the Materials Project"}], "energy_above_that_mixture_meV_per_atom": 155}, "repeats": [{"of": "relaxation and ground state", "report": ["VASP relaxed CuCr₂PaO₈ again in r²SCAN+U, from our DFT code's structure and magnetic order, with VASP's own PAW files. Our DFT code's values are in brackets.", "It has space group I-4m2, with a = 6.883 Å (6.893 Å), c = 6.425 Å (6.430 Å), and no atom shifted by more than 0.014 Å within the cell.", "Formation energy: −2.167 eV per atom (−2.185).", "Volume: 12.68 Å³ per atom (12.73).", "Gap: 0.80 eV (0.87).", "Largest site moment: 1.45 μB (1.44).", "VASP's U acts within its atomic spheres, on other orbitals than our DFT code's, so the codes differ more than they would without a U. In our tests VASP's gaps were 0.1 to 0.4 eV larger with divalent Cu, and up to 0.3 smaller with monovalent. It bound monovalent Cu more weakly against divalent, by 0.3 to 0.5 eV for each Cu atom, where our DFT code matches the measured enthalpies by which its U was chosen. VASP's fitted energies for Cu, Cr and O were matched to our DFT code's results, so the formation energies agree partly by construction.", "The repeat ended in the magnetic order that it was started in.", "VASP can't search for the lowest filling of the d orbitals, so it was started from the one that our DFT code found, and kept that. Started from free atoms instead, it finds the same filling."], "run_times": {"this_calculation": ["The learned potential PET-OMat, finite-difference Hessian to precondition DFT's relaxation (24 atoms): 8 s on 4 vCPUs (Intel Xeon)."]}}], "notes_on_the_results": {"notes": ["Through its 8 O, Cu shares edges with 2 Cr and 4 Pa, and corners with 4 Cr. Through its 4 O, Cr1 shares edges with 2 Cu, and corners with 4 Pa. Through its 4 O, Cr2 shares edges with 2 Pa, and corners with 4 Cu. Through its 8 O, Pa shares edges with 4 Cu and 2 Cr, and corners with 4 Cr.", "The formation energy is relative to Cu's fitted energy, Cr's fitted energy, tetragonal Pa and O₂'s fitted energy.", "Occupations of the d shells' natural orbitals, out of 1 for each spin, with U = 1 eV on Cr and 3 eV on Cu: Cu, 0.99 × 3, 0.98, 0.96 in both spins; Cr1, majority 0.95 × 2, 0.36 × 2, 0.35 and minority 0.30 × 2, 0.28, 0.19 × 2; Cr2, 0.45 × 2, 0.43, 0.42 × 2 in both spins.", "The electrons with a U may settle in several states, and this is the lowest that a search found in this cell.", "In our tests on oxides of tetravalent or pentavalent Cr, so narrow a gap in r²SCAN with a U was typically a quarter of HSE06's. So it may be several times too narrow, though the only one that we could set against measurement was too wide."]}, "run_times": {"relaxation_and_ground_state": ["The learned potential PET-OMat, first guess at the structure, which DFT may not use (12 atoms): 11 s on 4 vCPUs (AMD EPYC).", "Our DFT code, r²SCAN+U single point, 11 runs: from 22 s (12 atoms, 5×5×5 k-mesh, light settings) to 93 s (12 atoms, 256 k-points, spin-polarised) on 4 vCPUs (Intel Xeon), summing to 8.5 min.", "Our DFT code, r²SCAN+U single point, 4 runs (spin-polarised): from 22 s (24 atoms, 96 k-points, light settings) to 49 s (48 atoms, 3×3×3 k-mesh, light settings) on 16 vCPUs, summing to 2.4 min.", "Our DFT code, r²SCAN+U search for the lowest filling of the orbitals, 2 runs (3×3×3 k-mesh, spin-polarised, light settings): 17 s (12 atoms) and 53 s (24 atoms) on 4 vCPUs (Intel Xeon).", "Our DFT code, r²SCAN+U relaxation (12 atoms, 5×5×5 k-mesh, spin-polarised, 7 steps): 34 s on 16 vCPUs (AMD EPYC).", "Our DFT code, r²SCAN+U single point with band energies, 4 runs (24 atoms, spin-polarised): from 24 s (36 k-points, bands at 12 k-points) to 42 s (128 k-points, bands at 12 k-points) on 16 vCPUs, summing to 2.3 min.", "Our DFT code, r²SCAN+U+SOC single point with band energies (24 atoms, 36 k-points, bands at 12 k-points): 2.1 min on 16 vCPUs (Intel Xeon).", "Together these used 2.6 vCPU-hours."]}}